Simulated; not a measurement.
{"formula": "PdAl2", "space_group": "Fm-3m", "property": "phonon-limited electrical resistivity", "method": {"name": "Harmonic phonons and their coupling to the electrons by linear response in r²SCAN, without spin–orbit coupling, and then the Boltzmann equation, whose result our own script scales to the converged plasma energy", "program": "dft", "known_error": "In our tests it gave 0.35 to 1.6 times the measured resistivities of 37 compounds, and typically 0.85 times."}, "notes": ["The mesh of phonons stands for a supercell 13 Å wide. The electrons' smearing of 0.4 eV, with which the phonons were calculated, can hide a weak charge-density wave. For the sums over the Fermi surface, the phonons and their coupling were interpolated onto a much denser mesh.", "The wire is a square one along an edge of the cubic cell, whose walls scatter every electron diffusely. Wires in other directions may differ: in our two tests on cubic metals, they gave up to 7% more in NiAl, and about twice as much in ReO₃.", "In our tests on 20 superconductors, λ in r²SCAN was typically 1.5 times the value inferred from experiment."], "values": {"resistivity_300K_microohm_cm": 6.4, "resistivity_rise_300K_percent_per_K": 0.38, "resistivity_77K_microohm_cm": 0.9, "resistivity_of_8nm_wire_along_best_of_three_axes_300K_microohm_cm": 16, "current_weighted_mean_free_path_300K_nm": 13, "drude_lifetime_300K_fs": 11, "electronic_thermal_conductivity_by_wiedemann_franz_300K_W_per_m_K": 120, "plasma_energy_eV": 8.5, "root_mean_square_fermi_speed_1e6_m_per_s": 1.14, "states_of_both_spins_at_fermi_level_per_eV_per_atom": 0.37, "electron_phonon_coupling_lambda": 0.42, "transport_electron_phonon_coupling": 0.41, "phonon_energy_below_which_half_of_the_transport_coupling_lies_meV": 17, "phonon_energy_below_which_half_of_the_resistivity_at_77K_lies_meV": 12}, "structure": {"cell": {"a": 5.902}, "sites": [["Pd", "4a", 0, 0, 0], ["Al", "8c", 0.25, 0.25, 0.25]], "relaxed_in": "r²SCAN", "starting_structure": "a calculated one from the Materials Project"}, "ground_state": {"method": "r²SCAN", "program": "dft", "energy_above_hull_meV_per_atom": 39, "magnetic_order": "none"}, "notes_on_the_results": {"notes": ["In μΩ cm, the resistivity is 1207 times the transport coupling, λ_tr, over the square of the plasma energy in eV, times 0.94 for how fully 300 K excites the phonons, and times 0.99 for the rest: the current favours the states that scatter least, and the bands change within kT of the Fermi level. The rise with temperature and the value at 77 K are by Ziman's formula, which at 77 K lay 10 to 80% above the full Boltzmann equation in our tests.", "The mean free path isn't scaled to the converged plasma energy, and its convergence with the mesh for the Fermi surface wasn't checked. With an eighth of the points on the mesh for the Fermi surface, the resistivity comes out 1% lower, and the wire's differs by under 1%. The full mesh's density of states is within 3% of the converged one. The phonons' own mesh wasn't refined. The phonons were calculated directly at none of the wavevectors that would double the primitive cell, so an instability there could be missed."]}, "run_times": {"this_property": ["r²SCAN single point (3 atoms, 6×6×6 k-mesh): 4 s on 4 vCPUs (Intel Xeon Platinum 8488C).", "r²SCAN relaxation, 2 runs (3 atoms, 2 steps): 3 s (9×9×9 k-mesh) and 5 s (16×16×16 k-mesh) on 4 vCPUs (AMD EPYC 9R45).", "r²SCAN DFPT electron–phonon coupling with its ground state, Boltzmann resistivity and Eliashberg equations (3 atoms, 9×9×9 k-mesh, 3×3×3 q-mesh, 24×24×24 fine k- and q-mesh): 3.6 min on 16 vCPUs (AMD EPYC).", "Together these used 58 vCPU-minutes."]}}